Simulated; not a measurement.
{"formula": "Ta2O5", "space_group": "C2/c", "property": "a dopant's or impurity's charge states, levels and formation energy", "of": {"defect": "N on O's site", "site": ["O", "8f", 0.1103, 0.4453, 0.9752]}, "series": ["Guests on O's site in Ta2O5 (C2/c)", "N on O's site in different crystals"], "results": {"r²SCAN": {"method": {"name": "r²SCAN supercell at one k-point, searched from several starting structures in PBEsol, corrected for its size, and set against HSE06's band edges, with the energies of the states that are stable or nearly so from a larger supercell of 168 atoms", "program": "VASP 6.6.1 for the supercells and the alignment of the band edges, and our DFT code for the host's permittivities, gap in HSE06 and competing phases, with our own scripts for the search, the relaxations and the size correction", "known_error": "As it's run here, 23 levels of single acceptors were 0.20 eV from measured ones on average, or 48% of their mean depth, and mostly too deep. It gave no value for 1 more, which may be the harder ones. The tests of the method as it's run here weren't blind: the calculation, and our rules for which values count, were refined after results on those cases had been seen, though nothing was fitted to them. With earlier builds and no larger supercell, a blind test missed our pass mark on 15 acceptors, whose depths were 0.20 eV from measured ones on average (75% of the mean depth), and mostly too large. Formation energies were checked only for 8 interstitial 3d metals in Si, and were 0.43 eV (16%) from measured ones on average, and mostly too low.", "formation_energies": "They are VASP's, all raised by 0.05 eV, which is our DFT code's difference from it on single points at a charge of −1, each with its own elements. That is because VASP's PAW files here are lighter. At a charge of +5 the shifted energy still lies about 0.36 eV above our DFT code's."}, "values": {"host_band_gap_in_HSE06_eV": 4.74, "stable_charges": null, "transition_levels": [{"charges": "+5/+3", "above_valence_band_eV": null, "below_conduction_band_eV": null}, {"charges": "+3/+2", "above_valence_band_eV": null, "below_conduction_band_eV": null}, {"charges": "+2/+1", "above_valence_band_eV": null, "below_conduction_band_eV": null}, {"charges": "+1/-1", "above_valence_band_eV": null, "below_conduction_band_eV": null}], "formation_energy_with_fermi_level_at_valence_band_top_eV": {"+5": -6.99, "+4": -5.06, "+3": null, "+2": -1.35, "+1": null, "0": 2.79, "-1": 4.74}, "formation_energy_with_fermi_level_in_mid_gap_eV": null, "growth_for_these_energies": {"favours_the_defect": "most", "chemical_potentials_from_elements_at_0_K_eV": {"N": -1.03, "O": -3.55}, "in_equilibrium_with": ["N₂ gas at 1000 K and 1 bar", "solid TaON from the Materials Project"]}, "unpaired_electrons": {"+5": 0, "+3": 0, "+2": 1, "+1": 0, "-1": 0}}, "bader_charges": {"method": "Bader's partition of r²SCAN's density in our DFT code, on VASP's structures and spins, in units of e. They are usually much smaller than formal charges.", "by_the_cell's_charge": {"+5": {"guest": 0.53, "atom_that_it_replaces": -1.16, "nearest_neighbours": [{"element": "O", "count": 2, "mean_charge": -0.65, "in_the_perfect_crystal": -1.23}]}, "+2": {"guest": -0.45, "atom_that_it_replaces": -1.16, "nearest_neighbours": [{"element": "O", "count": 1, "mean_charge": -0.76, "in_the_perfect_crystal": -1.16}]}, "−1": {"guest": -1.35, "atom_that_it_replaces": -1.16, "nearest_neighbours": [{"element": "Ta", "count": 2, "mean_charge": 2.91, "in_the_perfect_crystal": 3.05}]}}}, "second_code": {"method": "Our DFT code repeated the stable states in r²SCAN as single points on VASP's structures and spins, with its own PAW files and its own energies of the elements. It then searched each for a lower electronic state, with the spin free and the atoms held. The structures, the band edges, any change in a larger supercell and any hydrogen-like estimate are taken from the first calculation, so those aren't checked.", "search_by_charge": {"+5": "It found no state more than 0.05 eV lower.", "+2": "It found no state more than 0.05 eV lower.", "−1": "It found no state more than 0.05 eV lower."}}}, "HSE06": {"method": {"name": "HSE06 supercell at one k-point, with the atoms relaxed from where r²SCAN left them after a search in PBEsol, and corrected for its size, with r²SCAN's changes of energy in a larger supercell of 168 atoms", "program": "Our DFT code, after the semilocal runs in VASP 6.6.1, with our own scripts for the search, the relaxations and the size correction", "known_error": "As it's run here, 22 levels of single acceptors were 0.12 eV from measured ones on average, or 29% of their mean depth. It gave no value for 2 more, which may be the harder ones. The tests of the method as it's run here weren't blind: the calculation, and our rules for which values count, were refined after results on those cases had been seen, though nothing was fitted to them."}, "values": {"host_band_gap_eV": 4.75, "stable_charges": null, "transition_levels": [{"charges": "+5/+4", "above_valence_band_eV": 2.12, "below_conduction_band_eV": 2.63}, {"charges": "+4/-1", "above_valence_band_eV": null, "below_conduction_band_eV": null}]}}, "DD-RSH-CAM": {"method": {"name": "DD-RSH-CAM supercell at one k-point, with the atoms relaxed from where r²SCAN left them after a search in PBEsol, and corrected for its size, with r²SCAN's changes of energy in a larger supercell of 168 atoms", "program": "Our DFT code, after the semilocal runs in VASP 6.6.1, with our own scripts for the search, the relaxations and the size correction", "known_error": "As it's run here, 20 levels of single acceptors were 0.53 eV from measured ones on average, or 122% of their mean depth, and mostly too deep. We count that as a miss. It gave no value for 4 more, which may be the harder ones. The tests of the method as it's run here weren't blind: the calculation, and our rules for which values count, were refined after results on those cases had been seen, though nothing was fitted to them."}, "values": {"host_band_gap_eV": 5.64, "stable_charges": null, "transition_levels": [{"charges": "+5/+4", "above_valence_band_eV": 2.73, "below_conduction_band_eV": 2.91}, {"charges": "+4/-1", "above_valence_band_eV": null, "below_conduction_band_eV": null}]}}}, "explaining_quantities": {"about": "These are for the first supercell, and the charges that came out stable, except those whose energy is only an estimate. Each functional relaxes from the last one's structure, and stops once it's predicted to gain under 8 meV more (16 in r²SCAN, after its first step), so distances may be a few hundredths of an Å off its own minimum, or still the last one's. One k-point can split bonds that should be equal, by as much as 6% for a soft centre in a narrow gap, and so a splitting of that size doesn't show a real distortion. A guest's move off its site may be false too. Orbitals are Kohn–Sham ones at the supercell's one k-point, which misses the band edges, and count from that functional's own valence-band top with no correction for the cell's charge, so they aren't transition levels. The nearest atoms needn't all be bonded.", "host_band_edges_on_r²SCAN's_structure_with_the_mean_potentials_aligned": {"r²SCAN": {"valence_band_top_eV": 0.0, "conduction_band_bottom_eV": 3.63}, "HSE06": {"valence_band_top_eV": -0.72, "conduction_band_bottom_eV": 4.02}}, "host_static_permittivity_in_r²SCAN_principal_values": [20.1, 29.1, 47.3], "r²SCAN": {"moments_and_shares": "within VASP's atomic spheres", "nearest_atoms_of_the_replaced_atom_Å": {"Ta": [1.84, 1.99]}, "by_charge": {"+5": {"is_settled": false, "nearest_atoms_Å": {"O": [1.35]}, "guest_off_its_site_Å": 1.82, "largest_move_of_a_host_atom_Å": 1.52, "the_cell's_moment_μB": 0, "highest_filled_orbital": {"eV": 0.0, "percent_on_the_guest": 1}, "lowest_empty_orbital": {"eV": 2.13, "percent_on_the_guest": 42}}, "+2": {"is_settled": false, "nearest_atoms_Å": {"O": [1.32], "Ta": [2.14]}, "guest_off_its_site_Å": 0.79, "largest_move_of_a_host_atom_Å": 0.86, "the_cell's_moment_μB": 1, "moment_on_the_guest_μB": 0.44, "highest_filled_orbital": {"eV": 1.11, "percent_on_the_guest": 41}, "lowest_empty_orbital": {"eV": 2.84, "percent_on_the_guest": 29}}, "-1": {"is_settled": false, "no_atom_moved_in_this_functional": true, "nearest_atoms_Å": {"Ta": [1.83, 1.9]}, "guest_off_its_site_Å": 0.09, "largest_move_of_a_host_atom_Å": 0.11, "the_cell's_moment_μB": 0, "highest_filled_orbital": {"eV": 0.64, "percent_on_the_guest": 43}, "lowest_empty_orbital": {"eV": 3.74, "percent_on_the_guest": 0}}}}, "HSE06": {"moments_and_shares": "Hirshfeld's and Voronoi's, in our DFT code", "nearest_atoms_of_the_replaced_atom_Å": {"Ta": [1.83, 1.99]}, "by_charge": {"+5": {"is_settled": false, "nearest_atoms_Å": {"O": [1.31]}, "guest_off_its_site_Å": 1.82, "largest_move_of_a_host_atom_Å": 1.55, "the_cell's_moment_μB": 0, "highest_filled_orbital": {"eV": 0.01, "percent_on_the_guest": 2}, "lowest_empty_orbital": {"eV": 3.72, "percent_on_the_guest": 40}}, "+4": {"is_settled": false, "nearest_atoms_Å": {"O": [1.37]}, "guest_off_its_site_Å": 1.93, "largest_move_of_a_host_atom_Å": 1.3, "the_cell's_moment_μB": 1, "moment_on_the_guest_μB": 0.49, "highest_filled_orbital": {"eV": 1.09, "percent_on_the_guest": 40}, "lowest_empty_orbital": {"eV": 3.96, "percent_on_the_guest": 35}}, "-1": {"is_settled": false, "nearest_atoms_Å": {"Ta": [1.81, 1.89]}, "guest_off_its_site_Å": 0.09, "largest_move_of_a_host_atom_Å": 0.11, "the_cell's_moment_μB": 0, "highest_filled_orbital": {"eV": 0.69, "percent_on_the_guest": 52}, "lowest_empty_orbital": {"eV": 4.87, "percent_on_the_guest": 0}}}}, "DD-RSH-CAM": {"moments_and_shares": "Hirshfeld's and Voronoi's, in our DFT code", "nearest_atoms_of_the_replaced_atom_Å": {"Ta": [1.82, 1.98]}, "by_charge": {"+5": {"is_settled": false, "guest_off_its_site_Å": 1.82, "largest_move_of_a_host_atom_Å": 1.57, "the_cell's_moment_μB": 0, "highest_filled_orbital": {"eV": 0.01, "percent_on_the_guest": 4}, "lowest_empty_orbital": {"eV": 4.97, "percent_on_the_guest": 37}}, "+4": {"is_settled": false, "nearest_atoms_Å": {"O": [1.35]}, "guest_off_its_site_Å": 1.93, "largest_move_of_a_host_atom_Å": 1.3, "the_cell's_moment_μB": 1, "moment_on_the_guest_μB": 0.53, "highest_filled_orbital": {"eV": 1.07, "percent_on_the_guest": 40}, "lowest_empty_orbital": {"eV": 5.07, "percent_on_the_guest": 32}}, "-1": {"is_settled": false, "nearest_atoms_Å": {"Ta": [1.81, 1.89]}, "guest_off_its_site_Å": 0.09, "largest_move_of_a_host_atom_Å": 0.1, "the_cell's_moment_μB": 0, "highest_filled_orbital": {"eV": 0.89, "percent_on_the_guest": 55}, "lowest_empty_orbital": {"eV": 5.76, "percent_on_the_guest": 0}}}}}, "structure": {"host": {"relaxed_in": "r²SCAN", "relaxed_by": "our DFT code", "cell": {"a": 12.823, "b": 4.867, "c": 5.535, "beta": 103.8}, "sites": [["Ta", "8f", 0.1403, 0.2463, 0.2657], ["O", "4e", 0, 0.1033, 0.25], ["O", "8f", 0.1103, 0.4453, 0.9752], ["O", "8f", 0.2049, 0.0705, 0.6276]], "starting_structure": "a calculated one from the Open Quantum Materials Database"}, "defect_in_r²SCAN": {"supercell_vectors_Å": [[6.411, -7.301, 0.028], [-7.755, -2.434, 5.341], [-5.068, -7.301, -5.397]], "the_16_nearest_atoms_from_the_guest_by_charge_Å": {"+5, not settled": [["O", -0.88, 0.36, 0.8], ["O", 1.25, -0.04, 0.51], ["O", 0.63, 2.09, -0.96], ["Ta", -0.7, -2.6, 0.15], ["O", -0.14, -2.04, 1.84], ["O", 0.7, -2.7, -1.07], ["Ta", 2.61, 1.44, -0.45], ["O", -2.3, -1.93, -0.43], ["O", 2.03, 0.42, -2.26], ["Ta", 1.82, -1.19, 2.42], ["O", -0.01, 2.75, 1.74], ["Ta", -0.97, 1.34, 2.81], ["O", 0.81, 0.39, 3.15], ["Ta", 0.43, 1.54, -2.92], ["O", 2.52, 2.28, 1.18], ["O", -2.14, 2.9, -0.23]], "+2, not settled": [["O", -1.3, 0.23, -0.01], ["Ta", 0.73, -1.25, 1.58], ["Ta", 1.4, 1.37, -1.27], ["O", -0.36, 2.12, -1.47], ["O", -1.02, -1.95, 1.42], ["O", 0.07, 0.32, 2.6], ["O", 1.71, 2.11, 0.69], ["O", -1.46, -0.2, -2.6], ["Ta", -2.11, 1.41, -1.65], ["O", 1.37, 0.25, -2.74], ["O", 3.05, 0.29, -0.61], ["O", -0.34, -2.84, -1.39], ["O", 1.76, -2.65, 0.65], ["O", 2.54, -0.29, 2.02], ["Ta", -2.82, -1.28, 1.28], ["O", -1.04, 2.97, 1.38]], "-1, not settled": [["Ta", 0.04, -0.91, 1.59], ["Ta", 0.64, 1.48, -1.02], ["O", 2.58, 0.67, -0.48], ["O", 1.07, 2.41, 0.89], ["O", -1.09, 2.31, -1.17], ["O", 0.73, 0.6, -2.66], ["O", 1.08, -2.49, 0.9], ["O", -1.75, -1.66, 1.55], ["O", -0.63, 0.56, 2.77], ["O", 1.89, -0.04, 2.22], ["O", -2.85, 0.58, 0.34], ["O", 1.73, -1.78, -1.79], ["O", -1.07, -2.64, -1.15], ["O", -2.17, 0.05, -2.36], ["Ta", -2.83, 1.55, -1.23], ["Ta", 0.71, -3.32, -1.03]]}}}, "notes": {"on all the methods": ["Charges from +5 to −1 were calculated, in a supercell of 70 atoms whose images lie 9.7 Å apart. There, at one mean-value k-point, away from Γ, VASP relaxed 250 defect structures with PBEsol, and then, with r²SCAN, the best at each charge that the defect held. A relaxation stops, often at its first step in the second functional, once it is predicted to gain under 4 meV more in the first or 8 meV in the second (16 after its first step), and that gain is counted. One that runs out of steps may have up to 50 meV left. The size correction (after Kumagai and Oba) uses a static permittivity of 20 to 47 by axis. Of the structures in PBEsol, 56 began from random distortions on the reported site, at charges of +5, +3, +2, +1, 0 and −1, and two of these came to no usable end. Where PBEsol left other forms near the best there, the lowest few were relaxed in r²SCAN too. Last, eleven in PBEsol began from the best structure of a nearby charge. That stage found no clearly lower state that is counted. Since the first supercell's size can decide between close structures, one more of them, at a charge of +5, was relaxed in r²SCAN in a larger one too. So was one that came of relaxing a winner's structure at a nearby charge in the first supercell, at a charge of +4. For the charge +5 such a structure lies 0.25 eV (5% of HSE06's gap) below the earlier choice there, and about level with it in the first supercell. It takes that one's place in both cells. For the charge +4 such a structure lies 0.43 eV (9% of HSE06's gap) below the earlier choice there, and 0.70 eV below it in the first supercell. It began from a structure that had won at +5, and takes the earlier one's place in both cells. A structure that was replaced didn't go on to the hybrids, in which it could be the lower. Each of three sites of O had its own search through the charges. The numbers here are for the site O2, on which the defect costs least in r²SCAN, to within 0.05 eV, at a charge of +2.", "The levels on the other sites are only for information, and are from r²SCAN's energies in the first supercell, counted from HSE06's valence-band top. On O1 it costs 0.23 eV less in mid-gap, and has (+5/−1) at 1.88 eV.", "No charge more positive than +5 was calculated, though it may reach one, so a level may be missing, and the formation energy too high.", "Only the nearest neighbours are listed, so longer bonds may be left out.", "An element's sites are numbered in the order in which the structure lists them.", "Every value leaves out spin–orbit coupling, which in r²SCAN narrows the host's gap by 0.03 eV (1%).", "The host was relaxed with its symmetry kept. On a coarser k-mesh that both codes took, VASP's gap with the supercell's PAW files differs from our DFT code's in HSE06 by −0.093 eV (−2.0%), and in DD-RSH-CAM by −0.162 eV (−2.9%). The conduction-band bottom is set by our DFT code's gap, so depths below it from VASP's cells would change by as much against VASP's own.", "DD-RSH-CAM's share of exact exchange comes from the electronic permittivity in r²SCAN, and wasn't made self-consistent. Fitted to the screening in the random-phase approximation on r²SCAN's bands, its inverse range is 1.43 Å⁻¹.", "The search can still miss a lower structure. In 91 settled defects of a random sample, twelve further random starting structures at each charge that they held lowered the least energy at some Fermi level by over 0.1 eV in 11, in r²SCAN's first supercell. The median of those falls was 0.4 eV (17% of the gap), and the largest 1.9 eV. Counting unstable charges too, 27 of 424 states fell by over 0.1 eV. This record's values include no such further random structures.", "To scale any error here, 0.1 eV is 2.1% of this crystal's gap in HSE06. The tests and other runs of ours that the methods' notes cite mostly used earlier builds of the programs."], "on r²SCAN": ["Aligned by the mean electrostatic potential, HSE06's valence-band top lies 0.72 eV below r²SCAN's, and its conduction-band bottom 0.39 eV above r²SCAN's, whose gap is 3.63 eV with the supercell's settings. Unless it is said below, a deep level stays put while those edges move, so its depth changes by that edge's shift.", "With r²SCAN, VASP also relaxed the states that are stable or nearly so in a larger supercell, of 168 atoms whose images lie 12.8 Å apart, and corrected them likewise. That changed their energies by +0.17 eV at +5, +0.29 eV at +4, +0.29 eV at +3, +0.13 eV at +2, +0.01 eV at +1, −0.01 eV at 0 and +0.01 eV at −1. The results include those changes, while the structures and the relaxation that follows a capture are the first cell's. Any other charge takes the change of the nearest one that was repeated, or of that one's earlier structure where the larger cell chose another. Counting from the valence-band top, and with the structures that the larger cell chose, the first cell alone gave (+5/+4) at 1.80 eV; (+4/+2) at 1.93 eV; (+2/−1) at 2.07 eV. Not all of that is settled.", "At a charge of −1, it has 2 Ta at 1.83 to 1.90 Å, where O had 2 Ta at 1.84 to 1.99 Å. At a charge of +2, with one unpaired electron and 59% of the atoms' spin on one N, it has 1 O at 1.32 Å, where O had 2 Ta at 1.84 to 1.99 Å (of which 2 Ta are now 2.14 to 2.33 Å away), and lies 0.8 Å off the site, and one O atom has moved 0.9 Å towards the defect's site.", "At a charge of +1 it or the atoms near it can rearrange, but the best such structure that was found misses being stable by 0.27 eV where it comes nearest: it has 1 O at 1.49 Å and 2 Ta at 2.02 Å, where O had 2 Ta at 1.84 to 1.99 Å, and lies 0.7 Å off the site.", "At a charge of 0 the defect can capture an electron from the conduction-band bottom, which frees 2.80 eV. Of that relaxation, 0.33 eV is the correction for the cell's size, mostly for the ions' polarisation beyond it. The motion and its forces are only those within the cell. By the forces that set off that motion, the phonons' mean energy is 60 meV, and so the Huang–Rhys factor is 18. That makes the band 0.59 eV wide at half its height in the cold, and 0.66 eV at 300 K. The two states' parabolas cross 0.71 eV up, which is the classical barrier to capture without light. Any error in HSE06's gap passes into these energies. This capture is at the level (0/−1), 1.94 eV above the valence-band top and 2.80 eV below the conduction-band bottom. That isn't among the levels above, since the state at a charge of 0 misses being stable by 0.09 eV where it comes nearest. In that state, with one unpaired electron and 69% of the atoms' spin on one N, it has 2 Ta at 1.92 to 2.01 Å, where O had 2 Ta at 1.84 to 1.99 Å. Stiff modes rule the phonons' mean energy, so the Huang–Rhys factor is a lower bound. In our tests of an earlier version of this method in GaN, emission peaks were 0.15 to 0.9 eV too low, or 4 to 26% of its gap.", "At a charge of +5 the correction for the cell's size is 0.8 eV. It takes the charge as a point, and hasn't been tested here at so high a charge, so what rests on that state is less sure than usual.", "The closed shell at a charge of +3 came out unstable beside a stable open one, from whose structure it may not have been started. So a lower form or spin of it may have been missed, and its energy and levels aren't settled. The closed shell at a charge of +1 came out unstable beside a stable open one, from whose structure it may not have been started. So a lower form or spin of it may have been missed, and its energy and levels aren't settled. That charge may be the lowest in mid-gap, so the energy there isn't settled.", "These numbers aren't settled, and are only for information. The charges that came out stable are +5, +2 and −1. With the Fermi level at the valence-band top, the formation energy came out at −3.02 eV at a charge of +3 and 0.95 eV at +1. Counted from the valence-band top, the runs put the level (+5/+2) at 1.88 eV and the level (+2/−1) at 2.03 eV. In mid-gap the formation energy came out at 2.37 eV.", "N₂ and O₂ are taken as no richer than at 1000 K and 1 bar, and all else is at 0 K. With the Fermi level less than 1.40 eV above the valence-band top its energy is below zero, so it would form until it had pushed the Fermi level back.", "Its structure at a charge of +3 isn't described here, and may differ by bonds that are broken or made. In such a compound of Ta, HSE06's gap may be too wide as well as too narrow, and the levels' depths err with it. The edges' error also passes into the formation energies of charged states, and of those with a shallow or localised carrier.", "The chemical potentials rest on energies at 0 K in r²SCAN, by our DFT code, of the elements, the host and any competing phases, each relaxed within its symmetry and searched for lower magnetic states in small cells. Those phases were picked from lists of known and predicted crystals by earlier calculations and learned potentials' estimates, so one may have been missed. Unmeasured cells that seem to be only the host with a little of the guest weren't counted."], "on HSE06": ["Our DFT code then relaxed the perfect cell and eight of the defect's structures in HSE06, on the same lattice. The perfect cell's atoms moved by up to 0.04 Å, which gained 0.10 eV, and the defect's structures were given the same moves beforehand. The valence-band top and the gap of 4.75 eV are HSE06's by our DFT code for the crystal's own cell, whose atoms were relaxed likewise, but on a k-mesh and with its symmetry kept. That widened the gap by 0.01 eV.", "The study in r²SCAN has these doubts. The closed shell at a charge of +3 came out unstable beside a stable open one, from whose structure it may not have been started. So a lower form or spin of it may have been missed, and its energy and levels aren't settled. The closed shell at a charge of +1 came out unstable beside a stable open one, from whose structure it may not have been started. So a lower form or spin of it may have been missed, and its energy and levels aren't settled. That charge may be the lowest in mid-gap, so the energy there isn't settled. The hybrid started only from its structures, so a level beside a charge of +3 and +1 isn't settled here either.", "At each structure's end our DFT code searched for a lower electronic state, with the net spin free. The atoms were held in that search, so it can miss a state that is lower only once they have moved. For the states that count it found none more than 0.03 eV lower.", "With r²SCAN, VASP also relaxed the states that are stable or nearly so in a larger supercell, of 168 atoms whose images lie 12.8 Å apart, and corrected them likewise. That changed their energies by +0.17 eV at +5, +0.29 eV at +4, +0.29 eV at +3, +0.13 eV at +2, +0.01 eV at +1, −0.01 eV at 0 and +0.01 eV at −1. HSE06 wasn't run in that cell, and its energies at those charges are given the same changes. Any other charge takes the change of the nearest one that was repeated, or of that one's earlier structure where the larger cell chose another.", "As the Fermi level rises through the gap, the defect's charge seems to go from +5 to +4, then −1. (+5/+4) lies 2.12 eV above the valence-band top and 2.63 eV below the conduction-band bottom. (+4/−1) isn't settled, and came out 2.14 eV above the valence-band top and 2.61 eV below the conduction-band bottom. It takes more than one electron at once (negative U), and there the charge +3 lies 0.25 eV higher, +2 lies 0.01 eV higher, +1 lies 0.18 eV higher and 0 lies 0.20 eV higher.", "Counting from the valence-band top, the study from r²SCAN's energies, in HSE06's gap of 4.74 eV on r²SCAN's structure, has (+5/+2) at 1.88 eV; (+2/−1) at 2.03 eV. Not all of that study's levels are settled.", "At a charge of −1, it has 2 Ta at 1.81 to 1.89 Å, where O had 2 Ta at 1.83 to 1.99 Å.", "At a charge of +1 it can rearrange, but the best such structure that was found misses being stable by 0.18 eV where it comes nearest: it has 1 O at 1.47 Å and 2 Ta at 2.01 Å, where O had 2 Ta at 1.83 to 1.99 Å, and lies 0.7 Å off the site.", "The defect's own relaxation in HSE06 gained 0.11 eV at +5, 0.06 eV at +4, 0.09 eV at +3, 0.03 eV at +2, 0.01 eV at +1, 0.01 eV at 0 and 0.01 eV at −1.", "The following capture's numbers are only for information, and aren't settled, since one of its two states isn't counted as stable. At a charge of 0 the defect can capture an electron from the conduction-band bottom, which frees 2.81 eV. The atoms then move, by 3.3 amu^½ Å in mass-weighted distance, and give 1.33 eV to phonons, so the emission peaks at 1.48 eV. Of that relaxation, 0.36 eV is the correction for the cell's size, mostly for the ions' polarisation beyond it. The motion and its forces are only those within the cell. By the forces that set off that motion, the phonons' mean energy is 60 meV, and so the Huang–Rhys factor is 22. That makes the band 0.67 eV wide at half its height in the cold, and 0.74 eV at 300 K. The two states' parabolas cross 0.41 eV up, which is the classical barrier to capture without light. Any error in HSE06's gap passes into these energies. This capture is at the level (0/−1), 1.94 eV above the valence-band top and 2.81 eV below the conduction-band bottom. That isn't among the levels above, since the state at a charge of 0 misses being stable by 0.20 eV where it comes nearest. In that state, with one unpaired electron and 71% of the atoms' spin on one N, it has 2 Ta at 1.93 to 2.02 Å, where O had 2 Ta at 1.83 to 1.99 Å.", "At a charge of +5 the correction for the cell's size is 0.6 eV. It takes the charge as a point, and hasn't been tested here at so high a charge, so what rests on that state is less sure than usual.", "In such a compound of Ta, HSE06's gap may be too wide as well as too narrow, and the levels' depths err with it."], "on DD-RSH-CAM": ["Our DFT code then relaxed the perfect cell and eight of the defect's structures in DD-RSH-CAM, on the same lattice. The perfect cell's atoms moved by up to 0.07 Å, which gained 0.39 eV, and the defect's structures were given the same moves beforehand. The valence-band top and the gap of 5.64 eV are DD-RSH-CAM's by our DFT code for the crystal's own cell, whose atoms were relaxed likewise, but on a k-mesh and with its symmetry kept. That widened the gap by 0.02 eV. DD-RSH-CAM's share of exact exchange falls from 100% at short range to 19% at long range, which is the inverse of the crystal's electronic permittivity, and is half way between at 0.3 Å. Where a band edge is made of d levels whose shell isn't full, DD-RSH-CAM's gap can be far too wide: by 1 to 3 eV in the monoxides from MnO to NiO (Liu et al., 2020, J. Phys.: Condens. Matter 32, 015502). In our tests it is 0.7 eV too wide in TiO₂, whose shell is empty, and in LiCoO₂, whose cobalt has no moment, it is 6.5 eV where HSE06 gives 4.2.", "The study in r²SCAN has these doubts. The closed shell at a charge of +3 came out unstable beside a stable open one, from whose structure it may not have been started. So a lower form or spin of it may have been missed, and its energy and levels aren't settled. The closed shell at a charge of +1 came out unstable beside a stable open one, from whose structure it may not have been started. So a lower form or spin of it may have been missed, and its energy and levels aren't settled. That charge may be the lowest in mid-gap, so the energy there isn't settled. The hybrid started only from its structures, so a level beside a charge of +3 and +1 isn't settled here either.", "At each structure's end our DFT code searched for a lower electronic state, with the net spin free. The atoms were held in that search, so it can miss a state that is lower only once they have moved. At a charge of +3 it found a state 0.03 eV lower, with a net moment of 0.0 μB, which isn't counted, since its own run didn't stay in it.", "With r²SCAN, VASP also relaxed the states that are stable or nearly so in a larger supercell, of 168 atoms whose images lie 12.8 Å apart, and corrected them likewise. That changed their energies by +0.17 eV at +5, +0.29 eV at +4, +0.29 eV at +3, +0.13 eV at +2, +0.01 eV at +1, −0.01 eV at 0 and +0.01 eV at −1. DD-RSH-CAM wasn't run in that cell, and its energies at those charges are given the same changes. Any other charge takes the change of the nearest one that was repeated, or of that one's earlier structure where the larger cell chose another.", "As the Fermi level rises through the gap, the defect's charge seems to go from +5 to +4, then −1. (+5/+4) lies 2.73 eV above the valence-band top and 2.91 eV below the conduction-band bottom. (+4/−1) isn't settled, and came out 2.84 eV above the valence-band top and 2.81 eV below the conduction-band bottom. It takes more than one electron at once (negative U), and there the charge +3 lies 0.49 eV higher, +2 lies 0.17 eV higher, +1 lies 0.29 eV higher and 0 lies 0.17 eV higher.", "Counting from the valence-band top, the study from r²SCAN's energies, in HSE06's gap of 4.7 eV, has (+5/+2) at 1.88 eV; (+2/−1) at 2.03 eV. That puts (+5/+2) 2.86 eV and (+2/−1) 2.71 eV below HSE06's conduction-band bottom. Not all of that study's levels are settled.", "At a charge of −1, it has 2 Ta at 1.81 to 1.89 Å, where O had 2 Ta at 1.82 to 1.98 Å.", "At a charge of +1 it can rearrange, but the best such structure that was found misses being stable by 0.29 eV where it comes nearest: it has 1 O at 1.46 Å and 2 Ta at 2.01 Å, where O had 2 Ta at 1.82 to 1.98 Å, and lies 0.7 Å off the site.", "The defect's own relaxation in DD-RSH-CAM gained 0.22 eV at +5, 0.12 eV at +4, 0.31 eV at +3, 0.10 eV at +2, 0.03 eV at +1, 0.03 eV at 0 and 0.01 eV at −1.", "The following capture's numbers are only for information, and aren't settled, since one of its two states isn't counted as stable. At a charge of 0 the defect can capture an electron from the conduction-band bottom, which frees 2.98 eV. The atoms then move, by 3.2 amu^½ Å in mass-weighted distance, and give 1.35 eV to phonons, so the emission peaks at 1.63 eV. Of that relaxation, 0.36 eV is the correction for the cell's size, mostly for the ions' polarisation beyond it. The motion and its forces are only those within the cell. By the forces that set off that motion, the phonons' mean energy is 62 meV, and so the Huang–Rhys factor is 22. That makes the band 0.68 eV wide at half its height in the cold, and 0.75 eV at 300 K. The two states' parabolas cross 0.49 eV up, which is the classical barrier to capture without light. Any error in DD-RSH-CAM's gap passes into these energies. This capture is at the level (0/−1), 2.66 eV above the valence-band top and 2.98 eV below the conduction-band bottom. That isn't among the levels above, since the state at a charge of 0 misses being stable by 0.17 eV where it comes nearest. In that state, with one unpaired electron and 74% of the atoms' spin on one N, it has 2 Ta at 1.92 to 2.02 Å, where O had 2 Ta at 1.82 to 1.98 Å.", "At a charge of +5 the correction for the cell's size is 0.6 eV. It takes the charge as a point, and hasn't been tested here at so high a charge, so what rests on that state is less sure than usual."]}, "run_times": ["HSE06 single point, with a search for lower states, in our DFT code, 2 runs (70 atoms): 141 to 1,244 s each on 8 vCPUs (AMD EPYC, Intel Xeon).", "HSE06 relaxation, with a search for lower states, in our DFT code, 9 runs (70 atoms): 599 to 3,669 s each on 8 vCPUs (AMD EPYC, Intel Xeon).", "HSE06 band edges of the host in our DFT code (14 atoms): 24 s on 16 vCPUs (AMD EPYC).", "HSE06 relaxation of the host's own cell in our DFT code (14 atoms): 191 s on 8 vCPUs (Intel Xeon).", "HSE06 band edges of the host in our DFT code (14 atoms): 157 s on 8 vCPUs (Intel Xeon).", "DD-RSH-CAM single point, with a search for lower states, in our DFT code, 2 runs (70 atoms): 233 to 1,752 s each on 8 vCPUs (AMD EPYC, Intel Xeon).", "DD-RSH-CAM relaxation, with a search for lower states, in our DFT code, 9 runs (70 atoms): 450 to 10,464 s each on 8 vCPUs (AMD EPYC, Intel Xeon).", "DD-RSH-CAM band edges of the host in our DFT code (14 atoms): 86 s on 16 vCPUs (AMD EPYC).", "DD-RSH-CAM relaxation of the host's own cell in our DFT code (14 atoms): 487 s on 8 vCPUs (Intel Xeon).", "DD-RSH-CAM band edges of the host in our DFT code (14 atoms): 159 s on 8 vCPUs (AMD EPYC).", "HSE06 single point of a reference in our DFT code, 2 runs (2 atoms): 6 to 10 s each on 8 vCPUs (AMD EPYC).", "r²SCAN single point, with a search for lower states, in our DFT code, 4 runs (70 atoms): 53 to 222 s each on 8 vCPUs (AMD EPYC, Intel Xeon).", "r²SCAN single point of a reference in our DFT code, 2 runs (2 atoms): 3 to 9 s each on 8 vCPUs (AMD EPYC).", "G₀W₀ of the host in our DFT code (14 atoms): 18 s on 16 vCPUs (AMD EPYC).", "G₀W₀ of a doped supercell in our DFT code, 4 runs (70 atoms): 63 to 96 s each on 16 vCPUs (AMD EPYC)."]}